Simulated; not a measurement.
{"material": "amorphous SiO₂/largely crystalline HfO₂ with an oxide layer of 75% Ba and 25% B", "family": "dipole layers between amorphous silica and largely crystalline hafnia", "design": {"dopant": "B", "codopant": "Ba", "share": 75}, "added_cations_1e14_per_cm2": {"B": 1.81, "Ba": 5.44}, "method": "Learned potentials made this structure. NEP89 quenched the two films, and PET-MAD relaxed them, and then, with every mass set to 25 u, melted the middle of the stack at 5000 K, held it at 3200 K for 4.5 ps, cooled it to 1400 K in 9 ps and then to 100 K, and relaxed it. r²SCAN at 500 eV (PAW, Γ point, dipole correction) then relaxed it for up to 12 steps, towards 0.12 eV/Å. Atoms tagged 0 stayed where the potentials put them, and those tagged 2 moved as one body. The undoped stacks' and crystalline oxides' values were calculated beforehand in the DFT code, with the same PAW files. A threshold shift is the vacuum step of a blank, which is the same stack with a layer of HfO₂, less this stack's.", "check_against_measurements": "This method missed its check: for six elements, differences between mean shifts were 0.32 V off, where 0.25 was allowed and predicting no change gives 0.44. That supports a large change's direction, and not its size. The other quantities are unchecked. No measured shift was compared for B. No measured shift was compared for Ba.", "limits": "There is no silicon channel, gate metal or fixed charge, and the layer was put at the interface by hand. The potentials have no explicit long-range electrostatics. PET-MAD's energies favour large dipoles more than r²SCAN's do, so it probably exaggerates differences between layers. The slab's free faces can set its gap. The melt's height is fixed by an assumed volume for each oxide, which the added thickness mostly repeats.", "note": "This is one small glass. Its step scatters from glass to glass by 0.6 to 1.2 V, depending on the layer, so only the mean of many is a prediction. A state's shares are as the DFT code divides it among the atoms, and another division would give other shares.", "zero_of_the_shifts": "The blank only adds HfO₂ to HfO₂, which should shift nothing, yet its vacuum step lies 0.26 ± 0.05 V from that of the stack with no layer, for an unknown cause. So the zero of these shifts is unsure by about that much, and those from the blank were mostly more negative than the measured ones.", "threshold_shift_of_all_cells_V": {"mean": -1.201, "standard_error": 0.093, "cells": 127, "mean_from_the_stack_with_no_layer": -0.94}, "r2SCAN": {"vacuum_step_hafnia_less_silica_eV": 1.284, "slab_gap_eV": 2.919, "highest_filled_state_shares": {"O": 0.95, "Si": 0.0, "Hf": 0.04, "Ba": 0.01, "B": 0.0}, "lowest_empty_state_shares": {"O": 0.69, "Si": 0.3, "Hf": 0.0, "Ba": 0.01, "B": 0.0}, "threshold_shift_V": -2.911, "largest_force_left_eV_per_angstrom": 0.259, "dopants": {"B": {"effective_coordination_number": 2.48, "oxygen_bond_angstrom": 1.321, "share_of_its_oxygens_on_Si": 0.0, "share_of_its_oxygens_on_Hf": 0.6}, "Ba": {"effective_coordination_number": 5.54, "oxygen_bond_angstrom": 2.689, "share_of_its_oxygens_on_Si": 0.26, "share_of_its_oxygens_on_Hf": 0.74}}, "Si_O_Si_bridges": 46, "oxygens_on_one_Si": 4, "O_O_bonds": 0}, "structure_from_the_learned_potentials": {"cell_angstrom": [10.5, 10.5, 30.0], "elements": "O O O Si O Si Si Si O O O O O O Si O Si Si O O O O O O Si O Si O O Si Si Si O Si O O O Si Si O O O O O O O O Si O O O Si O Si O O O O O O Si O Si O Si O Si O Si O Si O O O O O O O Hf O O O O O O Hf Hf Hf O Hf O Hf O O Hf O O O O O O O O O O Hf O O Hf O O O O Hf O Hf Hf O O O O Hf O Hf O O Hf O O O Hf Hf O O Hf Hf Hf Hf O Hf Hf O O Hf O Ba O O B O Ba Ba Ba O B Ba O O Ba O O", "tags": "10100011111111100111100011000101010111110011101110101110000000100111000011211211212212221111122212121121122211221111222221211221111121222221222111111111111111111", "positions_angstrom": [[6.695, 6.146, 11.215], [4.009, 0.845, 6.076], [1.908, 2.312, 12.674], [4.506, 9.771, 6.191], [3.148, 3.468, 6.544], [2.521, 4.906, 7.14], [2.965, 5.082, 10.09], [9.241, 2.914, 9.612], [2.587, 8.696, 12.313], [9.338, 6.018, 11.27], [9.811, 1.88, 12.775], [10.391, 9.29, 12.409], [1.449, 5.384, 10.528], [8.048, 8.035, 12.546], [4.971, 0.448, 10.938], [4.399, 2.02, 8.436], [7.486, 9.611, 6.383], [4.775, 3.044, 9.685], [3.966, 2.427, 14.547], [2.774, 0.204, 13.808], [4.97, 10.227, 12.458], [7.993, 0.663, 6.241], [10.472, 0.589, 6.626], [8.596, 8.468, 5.968], [3.296, 10.126, 12.406], [5.685, 4.44, 9.507], [9.773, 7.464, 6.524], [3.448, 8.718, 5.48], [9.188, 4.302, 8.654], [2.546, 1.83, 14.13], [3.411, 1.947, 7.139], [8.002, 6.41, 12.177], [0.634, 7.739, 5.635], [0.475, 2.766, 12.078], [2.069, 1.305, 7.797], [3.31, 0.368, 10.934], [0.869, 6.824, 12.684], [8.85, 9.233, 11.8], [0.348, 5.622, 11.726], [8.183, 2.688, 10.856], [2.666, 6.396, 6.432], [0.243, 10.16, 9.022], [8.934, 8.79, 10.245], [3.416, 3.557, 10.455], [0.294, 4.289, 12.612], [9.349, 5.873, 6.452], [5.803, 9.937, 10.038], [1.079, 8.257, 11.969], [0.949, 8.046, 10.368], [8.902, 1.745, 8.52], [5.453, 1.988, 10.763], [9.834, 4.478, 7.165], [4.079, 6.078, 10.762], [8.26, 1.753, 12.238], [0.186, 2.772, 10.441], [1.863, 9.152, 7.32], [10.144, 7.732, 8.101], [6.03, 9.548, 5.61], [9.42, 3.087, 6.36], [0.948, 4.583, 7.314], [9.185, 1.55, 6.92], [3.348, 5.159, 8.497], [5.575, 6.05, 10.058], [7.209, 9.273, 7.946], [2.166, 7.961, 6.206], [7.256, 2.128, 13.403], [10.301, 8.659, 9.392], [7.873, 5.617, 13.536], [1.078, 0.036, 7.682], [4.611, 9.432, 7.789], [5.838, 8.989, 8.744], [5.655, 7.423, 9.132], [0.298, 4.693, 20.867], [3.834, 6.518, 15.755], [1.684, 4.409, 24.468], [3.361, 6.247, 18.581], [8.528, 3.078, 19.074], [4.122, 0.9, 24.517], [9.887, 1.055, 19.312], [5.993, 4.309, 20.836], [1.719, 2.663, 22.511], [8.392, 1.07, 20.685], [1.682, 0.909, 24.464], [6.935, 7.904, 24.468], [8.152, 8.148, 20.343], [5.56, 4.403, 22.994], [0.312, 4.406, 22.992], [8.228, 6.152, 24.092], [10.404, 1.255, 17.308], [6.86, 2.661, 20.28], [5.736, 9.336, 19.246], [2.172, 6.168, 20.393], [2.952, 9.653, 18.579], [4.125, 4.402, 24.518], [5.56, 0.902, 22.995], [9.373, 0.905, 24.52], [3.17, 7.875, 20.744], [1.721, 9.654, 22.51], [2.964, 2.047, 18.364], [9.376, 4.404, 24.518], [0.698, 0.911, 20.883], [0.567, 7.825, 20.861], [9.692, 2.657, 22.702], [2.984, 4.312, 20.511], [8.705, 6.051, 18.656], [8.226, 9.652, 24.093], [9.696, 9.657, 22.704], [4.443, 2.652, 22.704], [4.484, 0.403, 18.963], [0.282, 4.358, 17.108], [6.97, 6.155, 22.509], [9.694, 6.155, 22.699], [0.818, 6.27, 18.793], [4.624, 2.712, 16.87], [3.251, 0.722, 20.611], [9.947, 4.542, 19.103], [8.225, 2.654, 24.095], [4.445, 9.651, 22.702], [6.971, 9.649, 22.511], [6.935, 4.406, 24.465], [1.684, 7.903, 24.462], [1.399, 2.65, 17.202], [1.721, 6.151, 22.506], [7.268, 9.924, 20.372], [0.275, 9.628, 19.102], [4.445, 6.152, 22.702], [0.309, 0.908, 22.994], [5.808, 0.925, 20.818], [9.134, 8.536, 17.36], [4.678, 0.702, 16.818], [1.991, 9.49, 20.378], [2.265, 2.496, 20.466], [9.376, 7.902, 24.514], [5.613, 2.357, 18.654], [0.312, 7.903, 22.99], [5.563, 7.901, 22.995], [2.976, 6.151, 24.09], [2.975, 2.654, 24.093], [4.125, 7.901, 24.518], [9.739, 7.771, 19.268], [2.976, 9.651, 24.092], [6.968, 2.652, 22.512], [6.932, 0.903, 24.465], [2.134, 5.836, 17.111], [8.09, 0.14, 11.931], [8.451, 2.314, 15.937], [0.68, 2.77, 19.181], [1.073, 7.131, 16.112], [5.008, 6.828, 16.094], [6.182, 7.203, 16.344], [5.862, 10.079, 14.973], [9.081, 6.458, 15.83], [5.637, 4.132, 13.579], [1.466, 1.844, 15.308], [8.451, 9.731, 17.266], [5.904, 6.495, 19.422], [8.217, 10.432, 18.461], [2.946, 3.98, 16.636], [1.402, 9.591, 16.558], [8.057, 10.236, 16.071], [6.161, 3.513, 15.991]]}, "structure_after_r2SCAN": {"cell_angstrom": [10.5, 10.5, 30.0], "elements": "O O O Si O Si Si Si O O O O O O Si O Si Si O O O O O O Si O Si O O Si Si Si O Si O O O Si Si O O O O O O O O Si O O O Si O Si O O O O O O Si O Si O Si O Si O Si O Si O O O O O O O Hf O O O O O O Hf Hf Hf O Hf O Hf O O Hf O O O O O O O O O O Hf O O Hf O O O O Hf O Hf Hf O O O O Hf O Hf O O Hf O O O Hf Hf O O Hf Hf Hf Hf O Hf Hf O O Hf O Ba O O B O Ba Ba Ba O B Ba O O Ba O O", "tags": "10100011111111100111100011000101010111110011101110101110000000100111000011211211212212221111122212121121122211221111222221211221111121222221222111111111111111111", "positions_angstrom": [[6.762, 6.146, 11.111], [4.009, 0.845, 6.076], [1.856, 2.347, 12.456], [4.506, 9.771, 6.191], [3.148, 3.468, 6.544], [2.521, 4.906, 7.14], [2.994, 5.075, 10.098], [9.21, 2.928, 9.601], [2.5, 8.859, 12.411], [9.391, 6.132, 11.172], [9.757, 1.916, 12.697], [10.315, 9.341, 12.403], [1.489, 5.409, 10.512], [8.001, 8.079, 12.467], [5.021, 0.432, 10.983], [4.399, 2.02, 8.436], [7.486, 9.611, 6.383], [4.803, 3.021, 9.688], [3.793, 2.932, 14.277], [2.838, 0.466, 13.797], [4.974, 10.255, 12.509], [7.993, 0.663, 6.241], [10.472, 0.589, 6.626], [8.596, 8.468, 5.968], [3.295, 10.245, 12.434], [5.697, 4.426, 9.458], [9.773, 7.464, 6.524], [3.448, 8.718, 5.48], [9.188, 4.302, 8.654], [2.484, 2.1, 13.962], [3.411, 1.947, 7.139], [8.047, 6.465, 12.084], [0.634, 7.739, 5.635], [0.395, 2.806, 11.994], [2.069, 1.305, 7.797], [3.36, 0.393, 10.922], [0.9, 6.856, 12.658], [8.78, 9.323, 11.776], [0.365, 5.676, 11.691], [8.143, 2.753, 10.812], [2.666, 6.396, 6.432], [0.243, 10.16, 9.022], [8.904, 8.864, 10.216], [3.455, 3.555, 10.451], [0.228, 4.329, 12.531], [9.349, 5.873, 6.452], [5.81, 9.91, 10.05], [1.038, 8.328, 12.015], [0.942, 8.105, 10.398], [8.902, 1.745, 8.52], [5.499, 1.968, 10.737], [9.834, 4.478, 7.165], [4.131, 6.053, 10.759], [8.185, 1.848, 12.235], [0.162, 2.794, 10.358], [1.863, 9.152, 7.32], [10.144, 7.732, 8.101], [6.03, 9.548, 5.61], [9.42, 3.087, 6.36], [0.948, 4.583, 7.314], [9.185, 1.55, 6.92], [3.348, 5.159, 8.497], [5.606, 6.034, 10.015], [7.209, 9.273, 7.946], [2.166, 7.961, 6.206], [7.158, 2.362, 13.301], [10.284, 8.668, 9.41], [7.907, 5.653, 13.417], [1.078, 0.036, 7.682], [4.611, 9.432, 7.789], [5.838, 8.989, 8.744], [5.655, 7.423, 9.132], [0.005, 5.354, 20.471], [3.58, 6.992, 15.311], [1.363, 5.112, 24.075], [3.036, 6.876, 18.109], [8.205, 3.733, 18.695], [3.802, 1.603, 24.125], [9.562, 1.706, 18.953], [5.668, 4.996, 20.442], [1.398, 3.365, 22.118], [8.057, 1.718, 20.284], [1.362, 1.612, 24.072], [6.615, 8.606, 24.076], [7.786, 8.84, 19.975], [5.24, 5.106, 22.602], [-0.009, 5.109, 22.6], [7.908, 6.855, 23.7], [9.984, 1.937, 16.909], [6.534, 3.358, 19.907], [5.421, 10.083, 18.728], [1.857, 6.865, 19.987], [2.612, 10.432, 18.161], [3.805, 5.105, 24.126], [5.239, 1.604, 22.603], [9.052, 1.608, 24.128], [2.866, 8.574, 20.28], [1.4, 10.357, 22.118], [2.664, 2.816, 17.961], [9.055, 5.107, 24.125], [0.374, 1.613, 20.496], [0.27, 8.506, 20.478], [9.371, 3.36, 22.31], [2.67, 5.022, 20.122], [8.359, 6.68, 18.376], [7.906, 10.355, 23.701], [9.376, 10.36, 22.312], [4.123, 3.355, 22.312], [4.166, 1.171, 18.6], [-0.067, 5.026, 16.74], [6.65, 6.857, 22.116], [9.374, 6.857, 22.306], [0.478, 6.954, 18.385], [4.187, 3.438, 16.47], [2.915, 1.455, 20.232], [9.634, 5.192, 18.731], [7.905, 3.357, 23.702], [4.124, 10.354, 22.31], [6.651, 10.351, 22.119], [6.614, 5.109, 24.072], [1.364, 8.606, 24.069], [1.011, 3.285, 16.805], [1.401, 6.854, 22.113], [6.906, 10.608, 19.974], [-0.062, 10.296, 18.748], [4.125, 6.855, 22.309], [-0.011, 1.61, 22.602], [5.468, 1.621, 20.406], [8.857, 9.095, 17.059], [4.473, 1.446, 16.482], [1.687, 10.201, 19.984], [1.919, 3.218, 20.101], [9.056, 8.605, 24.122], [5.366, 3.06, 18.232], [-0.008, 8.606, 22.597], [5.243, 8.604, 22.602], [2.656, 6.854, 23.698], [2.654, 3.356, 23.701], [3.804, 8.604, 24.126], [9.399, 8.404, 18.972], [2.656, 10.353, 23.7], [6.648, 3.355, 22.119], [6.612, 1.606, 24.072], [1.766, 6.461, 16.67], [8.016, 0.228, 11.898], [7.589, 2.662, 16.1], [0.357, 3.417, 18.773], [0.752, 7.732, 15.618], [4.722, 7.014, 15.852], [5.85, 7.408, 16.286], [5.211, 9.953, 15.357], [8.735, 6.922, 15.623], [5.574, 4.386, 13.211], [1.381, 2.162, 15.103], [8.091, 10.229, 16.928], [5.577, 7.155, 19.117], [7.905, 11.06, 18.051], [2.483, 4.601, 16.101], [0.882, 10.189, 16.234], [7.56, 10.564, 15.735], [5.668, 4.444, 15.703]]}, "run_times": ["melt and quench of 2 cells with the learned potential PET-MAD, 64 runs (161 atoms): 2,412 to 5,776 s each on 4 vCPUs (AMD EPYC, Intel Xeon).", "r²SCAN relaxation, 127 runs (161 atoms): 145 to 1,361 s each on 16 vCPUs (AMD EPYC, Intel Xeon).", "HSE06 single point, 4 runs (161 atoms): 415 to 1,049 s each on 16 vCPUs (AMD EPYC, Intel Xeon)."]}